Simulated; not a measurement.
{"formula": "BaVS3", "space_group": "Cc", "property": "surface energy and band edges", "of": {"face": "(1 1 1)", "terminations": ["S, with BaVS at 1.29 Å beneath it as cut", "S, with VS2 at 0.17 Å beneath it as cut"]}, "method": {"name": "r²SCAN on a slab", "program": "dft"}, "notes": ["The cut breaks 14.7 Ba–S (3.23 to 3.56 Å) and 3.3 V–S (2.33 to 2.37 Å) bonds per nm², for the two new faces together.", "The slab's two sides differ, so its energy and stress are their means, and any pair of numbers is in the order of the terminations.", "The slab is bare and stoichiometric. A learned potential (PET-OMat) chose its cut.", "The remaining notes are on the crystal's structure and ground state.", "r²SCAN can choose the wrong magnetic order, or give one to a crystal that really has none."], "caution": "Some of these results are doubtful; see the notes after them.", "values": {"mean_surface_energy_J_per_m2": null, "ionisation_energy_eV": null, "electron_affinity_eV": null}, "structure": {"cell": {"a": 6.882, "b": 11.819, "c": 5.922, "beta": 99.84}, "sites": [["Ba", "4a", 0, 0.1703, 0], ["V", "4a", 0.0161, 0.457, 0.6855], ["S", "4a", 0.017, 0.2975, 0.5146], ["S", "4a", 0.2461, 0.4381, 0.0302], ["S", "4a", 0.2834, 0.0593, 0.4337]], "relaxed_in": "r²SCAN", "starting_structure": "a calculated one from the Materials Project", "slab": {"atoms": 60, "thickness_A": 23.2, "surface_cell": {"a": 6.84, "b": 9.42, "gamma": 107.7}}}, "ground_state": {"method": "r²SCAN", "program": "dft", "energy_above_hull_meV_per_atom": 6, "magnetic_order": "ferromagnetic"}, "notes_on_the_results": {"notes": ["As cut, the slab has an electric field inside, from a polar cut or from charge that passes between its sides, and it wasn't relaxed. Another termination of this face needn't have one. Such a field tilts a slab's levels, and makes its energy depend on its thickness. So its figures are unreliable, and none is given as a value.", "The remaining notes are on the crystal's structure and ground state.", "The crystal's relaxation began in space group C222_1 with 10 atoms in the primitive cell, and didn't keep that symmetry.", "Without a U, the gap in r²SCAN of a compound with moments on an open d shell can be several times too narrow."], "on_the_method": {"known_error": "None applies, since it gives no value."}}, "run_times": {"this_property": ["The learned potential PET-OMat, first guess at the structure, which DFT may not use (20 atoms): 7 s on 4 vCPUs (AMD EPYC).", "The learned potential PET-OMat, screening and relaxations of candidate slabs, 5 runs (at most 96 atoms): from 53 s (1 face) to 3.6 min (13 faces) on 16 vCPUs (AMD EPYC), summing to 8.8 min.", "r²SCAN single point, 17 runs (spin-polarised): from 26 s (40 atoms, 4 k-points, cell with vacuum) to 9.4 min (60 atoms, 48 k-points, cell with vacuum) on 16 vCPUs, summing to 52 min.", "r²SCAN single point (100 atoms, 30 k-points, spin-polarised, cell with vacuum): 9.4 min on 32 vCPUs (Intel Xeon).", "r²SCAN relaxation in a fixed cell, 2 runs (9 k-points, spin-polarised, cell with vacuum): 78 s (40 atoms, 5 steps) and 98 s (60 atoms, 4 steps) on 16 vCPUs (Intel Xeon).", "r²SCAN single point with band energies, 2 runs (spin-polarised): 16 s (10 atoms, 100 k-points, bands at 1 k-point) and 4.5 min (60 atoms, 12 k-points, bands at 17 k-points, cell with vacuum) on 16 vCPUs (Intel Xeon).", "r²SCAN single point with band energies (10 atoms, 36 k-points, bands at 1 k-point, spin-polarised): 21 s on 4 vCPUs (Intel Xeon).", "HSE06 single point with band energies (10 atoms, 36 k-points, bands at 4 k-points, spin-polarised): 51 s on 16 vCPUs (Intel Xeon).", "HSE06 single point (40 atoms, 4 k-points, spin-polarised, cell with vacuum): 2.9 min on 16 vCPUs (Intel Xeon).", "Together these used 24 vCPU-hours.", "These runs were for 5 cuts of its faces together."]}}